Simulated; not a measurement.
{"material": "amorphous Ge₁₃P₁₀S₄₀Te₃₇", "nominal_atomic_percent": {"Ge": 13.0, "P": 10.0, "S": 40.0, "Te": 37.0}, "how_its_cells_were_made": "A learned potential (a NEP) cooled 6 melts of about 100 atoms (starting temperature 1200 K) at 0.7 K/ps, under 0.3 GPa, and another, PET-MAD, annealed them. VASP, in r²SCAN+rVV10 without spin, then relaxed each glass's atoms and volume at 0 K. The melts were cooled under a load, which was chosen to bring six trial glasses near their measured densities. So fast a quench leaves more disorder than a real glass has, and the composition may really crystallise or unmix.", "caution": "Some of these results are doubtful; see the notes after them.", "cells": 6, "density": {"method": "The volume that VASP's r²SCAN+rVV10 gave after the learned potential's quench.", "known_error": "It was about 4% under the measured density in 32 chalcogenide glasses and films.", "g_per_cm3": 3.95}, "thermal_conductivity": {"method": "Calculated by the harmonic theory of Allen and Feldman, in r²SCAN+rVV10 without spin, by our plane-wave PAW DFT code. That relaxed each cell's atoms again at its volume, to 0.003 eV/Å, and found its force constants by perturbation theory, at 300 eV and Γ. They were interpolated to 4×4×4 wavevectors, with the long-ranged forces of the Born charges. Those forces are left out in cell 4, where the filled and empty levels at that k-point, which may be a defect's, lie within 0.5 eV, and the levels there are smeared by 0.05 eV. A mode's diffusivity sums its couplings to the others by the heat flux, and we gave that sum's delta function a Gaussian's standard deviation of 0.45 to 0.48 meV, which is four spacings of the lower half of the modes. The modes have Bose–Einstein statistics, and the structure is frozen at every temperature. Anharmonicity, the long free paths of sound waves, any electrons' heat and a film's interfaces are left out.", "known_error": "It usually reads low, and it failed its check on changes. For about 35 chalcogenide glasses and films at room temperature, it gave a median of about 0.75 of the measured value, and 0.6 to 1.15 for eight in ten. Most bulk selenides read about 0.7, as did Ge₂Sb₂Te₅, the best-measured film, while one laboratory's films and two Te-rich glasses mostly read high. It followed the changes among bulk Ge–Ga–Se glasses, but among like tellurides it did worse than assuming none. Other temperatures are unchecked, and many such glasses soften or crystallise below 600 K.", "numerical_tests": "In tests on about ten chalcogenide cells, another k-point moved the value at 300 K by up to 4%, and the recommended 500 eV by about 1% at most. Leaving out the Born charges' forces lowered it by 2 to 6%. VASP's force constants, with our own sum, gave 7% more in one cell. Twice the atoms moved GeSe₂'s by −1 ± 3%.", "cautions": ["Some of these results are doubtful; see the notes after them."], "at_300_k_w_per_m_k": 0.141, "its_standard_error_over_the_cells": 0.003, "by_cell_at_300_k_w_per_m_k": {"1": 0.143, "2": 0.153, "3": 0.135, "4": 0.141, "5": 0.13, "6": 0.145}, "thermal_diffusivity_at_300_k_mm2_per_s": 0.114, "by_temperature_w_per_m_k": {"100 K": 0.124, "150 K": 0.133, "200 K": 0.137, "250 K": 0.14, "300 K": 0.141, "400 K": 0.143, "500 K": 0.143, "600 K": 0.144}, "notes_on_the_results": {"cautions": ["In cell 6, some interpolated modes away from Γ are imaginary, and are left out."]}}, "minimum_thermal_conductivity": {"method": "Cahill and Pohl's formula, for comparison, with the speeds of sound from Voigt's averages of VASP's r²SCAN+rVV10 elastic constants. For those a learned potential proposed how the ions follow a strain.", "known_error": "It reads high. For about 35 chalcogenides, the value at 300 K was a median 1.3 times the measured one, and 1.1 to 2.1 for eight in ten. Such cells' Young's moduli average about 14% under the measured ones, so the speeds are probably a little low.", "longitudinal_and_transverse_speeds_km_per_s": [2.43, 1.34], "at_300_k_w_per_m_k": 0.29, "at_high_temperature_w_per_m_k": 0.29}, "thermodynamics": {"method": "Our harmonic sums over the same r²SCAN+rVV10 modes of our DFT code, at constant volume.", "known_error": "They weren't checked against measurements. They leave out anharmonicity, expansion, the glass transition and the configurational entropy.", "heat_capacity_j_per_g_k": {"100 K": 0.213, "150 K": 0.258, "200 K": 0.286, "250 K": 0.302, "300 K": 0.313, "400 K": 0.325, "500 K": 0.332, "600 K": 0.335}, "vibrational_entropy_at_300_k_j_per_k_and_mole_of_atoms": 38.0, "zero_point_energy_mev_per_atom": 34.2}, "vibrations": {"method": "Our sums over the same harmonic r²SCAN+rVV10 modes and Allen–Feldman diffusivities of our DFT code, with the cells pooled. A participation ratio is 1 where all atoms share a mode's energy equally.", "known_error": "They weren't checked against measurements. In four cells of various glasses, VASP's wavenumbers agreed within about 5 cm⁻¹ (root mean square). So small a cell describes the lowest band poorly, and overstates a localised mode's participation ratio.", "columns": ["per cent of the modes", "their mean diffusivity in mm²/s", "per cent of the conductivity at 300 K", "their mean participation ratio at Γ", "per cent of the infrared intensity at Γ, by the Born charges of cells 1, 2, 3, 5 and 6"], "by_wavenumber_per_cm": {"0 to 50": [16.1, 0.288, 44.6, 0.31, 1.7], "50 to 100": [21.1, 0.155, 31.2, 0.34, 5.3], "100 to 150": [15.1, 0.088, 12.3, 0.26, 6.8], "150 to 200": [14.9, 0.048, 6.5, 0.18, 6.5], "200 to 250": [4.7, 0.02, 0.9, 0.11, 4.0], "250 to 300": [2.1, 0.003, 0.0, 0.04, 2.6], "300 to 350": [6.6, 0.021, 1.1, 0.09, 15.3], "350 to 400": [9.1, 0.035, 2.4, 0.13, 29.7], "400 to 450": [6.0, 0.022, 0.9, 0.09, 11.5], "450 to 500": [2.5, 0.006, 0.1, 0.05, 5.0], "500 to 550": [0.8, 0.002, 0.0, 0.03, 3.0], "550 to 600": [0.1, 0.003, 0.0, 0.03, 1.0], "600 to 650": [0.4, 0.004, 0.0, 0.02, 3.4], "650 to 700": [0.4, 0.006, 0.0, 0.02, 3.8], "700 to 750": [0.1, 0.002, 0.0, 0.02, 0.5]}}, "dielectric_response": {"method": "Perturbation theory in r²SCAN+rVV10 by our DFT code, on one shifted k-point, with the ions' part from the harmonic modes at Γ. One soft mode can dominate that part in a cell, so these are medians over cells 1, 2, 3, 5 and 6.", "known_error": "These weren't checked against measurements, and defect levels in a quenched cell's gap can inflate them. In 99 chalcogenide cells the electronic constant was a median 6% above that of a method in VASP, and the static one 9%. In cells 2, 3, 5 and 6, the program warned that the k-points may be too few for this response.", "electronic_dielectric_constant": 8.62, "static_dielectric_constant": 14.5, "mean_born_charges_e": {"Ge": 2.72, "P": 1.67, "S": -1.5, "Te": 0.21}}, "notes_on_the_results": {"caution": ["Some or all of this glass's cells have partly unmixed, into domains about as wide as a cell. So the values can depend on the cell's size, and needn't be a uniform glass's. "]}, "run_times": ["r²SCAN+rVV10 relaxation, perturbation theory with a field and Allen–Feldman sums in our DFT code, 5 runs (100 atoms): 755 to 916 s each on 16 vCPUs (AMD EPYC).", "r²SCAN+rVV10 relaxation, perturbation theory and Allen–Feldman sums in our DFT code (100 atoms): 732 s on 16 vCPUs (AMD EPYC)."]}